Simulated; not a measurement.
{"material": "amorphous SiO₂/largely crystalline HfO₂ with an oxide layer of 75% W and 25% Pb", "family": "dipole layers between amorphous silica and largely crystalline hafnia", "design": {"dopant": "Pb", "codopant": "W", "share": 75}, "added_cations_1e14_per_cm2": {"Pb": 1.81, "W": 5.44}, "method": "Learned potentials made this structure. NEP89 quenched the two films, and PET-MAD relaxed them, and then, with every mass set to 25 u, melted the middle of the stack at 5000 K, held it at 3200 K for 4.5 ps, cooled it to 1400 K in 9 ps and then to 100 K, and relaxed it. r²SCAN at 500 eV (PAW, Γ point, dipole correction) then relaxed it for up to 12 steps, towards 0.12 eV/Å. Atoms tagged 0 stayed where the potentials put them, and those tagged 2 moved as one body. The undoped stacks' and crystalline oxides' values were calculated beforehand in the DFT code, with the same PAW files. A threshold shift is the vacuum step of a blank, which is the same stack with a layer of HfO₂, less this stack's.", "check_against_measurements": "This method missed its check: for six elements, differences between mean shifts were 0.32 V off, where 0.25 was allowed and predicting no change gives 0.44. That supports a large change's direction, and not its size. The other quantities are unchecked. No measured shift was compared for Pb. No measured shift was compared for W.", "limits": "There is no silicon channel, gate metal or fixed charge, and the layer was put at the interface by hand. The potentials have no explicit long-range electrostatics. PET-MAD's energies favour large dipoles more than r²SCAN's do, so it probably exaggerates differences between layers. The slab's free faces can set its gap. The melt's height is fixed by an assumed volume for each oxide, which the added thickness mostly repeats.", "note": "This is one small glass. Its step scatters from glass to glass by 0.6 to 1.2 V, depending on the layer, so only the mean of many is a prediction. A state's shares are as the DFT code divides it among the atoms, and another division would give other shares.", "zero_of_the_shifts": "The blank only adds HfO₂ to HfO₂, which should shift nothing, yet its vacuum step lies 0.26 ± 0.05 V from that of the stack with no layer, for an unknown cause. So the zero of these shifts is unsure by about that much, and those from the blank were mostly more negative than the measured ones.", "threshold_shift_of_all_cells_V": {"mean": -0.523, "standard_error": 0.065, "cells": 128, "mean_from_the_stack_with_no_layer": -0.258}, "r2SCAN": {"vacuum_step_hafnia_less_silica_eV": -1.211, "slab_gap_eV": 3.006, "highest_filled_state_shares": {"O": 0.81, "Si": 0.01, "Hf": 0.02, "W": 0.01, "Pb": 0.15}, "lowest_empty_state_shares": {"O": 0.38, "Si": 0.0, "Hf": 0.06, "W": 0.55, "Pb": 0.0}, "threshold_shift_V": 0.204, "largest_force_left_eV_per_angstrom": 0.261, "dopants": {"Pb": {"effective_coordination_number": 3.57, "oxygen_bond_angstrom": 2.403, "share_of_its_oxygens_on_Si": 0.17, "share_of_its_oxygens_on_Hf": 0.5}, "W": {"effective_coordination_number": 4.64, "oxygen_bond_angstrom": 1.848, "share_of_its_oxygens_on_Si": 0.04, "share_of_its_oxygens_on_Hf": 0.7}}, "Si_O_Si_bridges": 47, "oxygens_on_one_Si": 2, "O_O_bonds": 0}, "structure_from_the_learned_potentials": {"cell_angstrom": [10.5, 10.5, 31.0], "elements": "O Si O Si O O O O O O Si O Si O O O O Si O Si O O O Si O O Si O O O O Si Si Si O O Si O Si O O O O O O O Si Si Si O Si O Si Si O Si O O O O Si O Si Si O O O O O O Si O O Hf O O Hf Hf Hf Hf O Hf O O Hf O Hf Hf Hf Hf O Hf O O O Hf O O Hf Hf O O O O O O O O O O O Hf Hf O O O O O Hf O Hf Hf O Hf Hf O O O Hf O O O O O O O Hf O O O O O O O O W O W W O O O O O O W O O Pb O O O O W Pb O O O O O W O", "tags": "0111001110100100101001000110011000001110001100011101000001111011111110112112122221121222211112211221122221221212112122212112111222211211111212111111111111111111111111111111", "positions_angstrom": [[3.092, 1.121, 7.858], [0.202, 8.503, 11.905], [5.424, 5.819, 9.931], [5.756, 9.017, 11.097], [2.183, 6.984, 6.067], [3.866, 6.94, 8.108], [1.64, 2.188, 9.856], [10.369, 7.732, 10.525], [2.844, 0.866, 11.783], [9.058, 6.115, 8.776], [2.727, 9.879, 11.081], [5.565, 9.463, 7.7], [1.804, 0.98, 8.824], [0.473, 5.155, 10.333], [3.583, 2.873, 6.044], [0.832, 9.074, 6.706], [9.285, 1.356, 10.217], [8.568, 6.41, 7.266], [1.95, 10.104, 9.675], [7.041, 9.083, 8.262], [3.903, 4.361, 8.341], [10.193, 7.596, 13.144], [1.005, 6.893, 8.379], [4.42, 4.039, 6.827], [9.868, 6.897, 6.377], [5.721, 7.589, 11.864], [6.794, 1.229, 12.072], [9.535, 0.22, 5.698], [8.294, 2.97, 8.327], [0.427, 1.812, 12.227], [4.207, 9.335, 10.76], [8.001, 0.454, 6.23], [0.483, 0.132, 6.432], [3.167, 1.306, 6.253], [6.786, 10.088, 5.492], [8.024, 4.979, 6.643], [1.786, 5.067, 11.296], [7.905, 6.364, 11.02], [8.175, 4.968, 11.85], [7.524, 7.674, 7.508], [7.779, 2.079, 6.052], [0.487, 0.898, 7.879], [6.799, 8.909, 9.841], [9.283, 5.101, 13.001], [7.997, 10.326, 7.76], [5.934, 3.531, 7.034], [3.774, 6.914, 6.463], [8.196, 2.525, 9.902], [1.831, 2.113, 11.473], [1.813, 8.86, 11.961], [7.532, 3.424, 6.976], [3.222, 2.482, 14.2], [3.947, 5.738, 9.214], [5.308, 9.598, 6.103], [4.627, 8.132, 5.752], [0.841, 7.464, 6.855], [4.285, 0.281, 5.686], [6.786, 1.928, 10.571], [6.339, 10.187, 12.016], [9.892, 9.891, 11.91], [9.628, 0.962, 11.766], [4.343, 5.45, 5.999], [10.442, 6.472, 9.529], [6.279, 6.206, 11.249], [8.566, 3.78, 10.848], [1.426, 5.826, 12.673], [2.313, 3.616, 11.774], [2.931, 5.831, 10.451], [5.794, 1.856, 13.192], [1.712, 0.873, 5.621], [0.008, 6.039, 13.533], [6.552, 4.915, 12.269], [3.748, 3.17, 23.501], [4.717, 3.799, 17.561], [10.373, 1.47, 21.834], [8.949, 8.417, 25.455], [9.256, 6.648, 21.405], [10.246, 3.165, 25.084], [2.334, 8.418, 23.983], [4.998, 3.166, 25.085], [6.469, 10.166, 23.693], [1.437, 8.432, 20.155], [0.441, 10.308, 20.014], [8.998, 6.665, 23.498], [6.718, 8.434, 20.172], [8.949, 1.419, 25.455], [10.246, 6.665, 25.083], [10.247, 10.165, 25.084], [7.583, 1.416, 23.98], [8.991, 3.066, 21.334], [2.66, 8.412, 21.842], [3.994, 3.322, 21.363], [2.644, 5.149, 21.853], [8.998, 10.165, 23.498], [3.7, 8.419, 25.459], [3.889, 0.05, 17.905], [7.819, 1.389, 21.76], [3.699, 4.922, 25.459], [2.333, 4.919, 23.984], [4.091, 6.758, 21.423], [1.259, 4.604, 18.545], [0.89, 4.916, 25.506], [3.699, 1.419, 25.458], [8.949, 4.918, 25.456], [1.221, 6.668, 23.694], [10.398, 8.429, 21.58], [9.0, 3.166, 23.497], [6.142, 8.415, 25.503], [4.57, 0.593, 15.827], [6.471, 3.165, 23.695], [3.962, 5.841, 17.255], [4.997, 10.165, 25.084], [9.319, 10.179, 21.451], [10.268, 2.542, 19.639], [6.142, 1.416, 25.506], [7.464, 3.187, 19.851], [1.22, 3.166, 23.696], [1.22, 10.168, 23.695], [7.584, 4.916, 23.98], [10.419, 4.744, 21.303], [2.333, 1.417, 23.984], [6.53, 5.063, 20.052], [7.918, 8.405, 21.872], [7.583, 8.416, 23.98], [4.107, 10.186, 21.324], [4.674, 3.992, 19.582], [2.225, 1.455, 18.833], [3.748, 10.167, 23.5], [4.997, 6.665, 25.084], [6.47, 6.666, 23.693], [3.749, 6.669, 23.499], [5.238, 8.502, 21.678], [2.088, 0.02, 16.86], [0.891, 8.416, 25.507], [1.124, 8.406, 15.342], [5.053, 1.59, 21.157], [6.652, 1.257, 19.603], [7.44, 0.711, 17.738], [8.027, 10.096, 19.914], [0.891, 1.415, 25.508], [7.881, 6.662, 19.982], [6.142, 4.915, 25.505], [5.349, 6.874, 19.749], [2.504, 1.198, 21.724], [6.961, 8.344, 18.005], [8.158, 9.638, 17.121], [9.572, 8.422, 17.52], [1.175, 1.571, 20.289], [0.718, 9.258, 16.817], [0.236, 6.679, 19.944], [2.058, 3.318, 20.583], [3.058, 3.251, 16.819], [4.412, 8.601, 17.452], [1.512, 8.265, 18.106], [2.67, 6.614, 19.918], [4.769, 1.999, 14.744], [5.56, 3.289, 15.71], [7.62, 9.448, 15.525], [1.022, 2.694, 16.99], [6.334, 5.319, 17.965], [3.028, 9.742, 19.692], [8.314, 1.35, 12.64], [5.886, 7.021, 15.737], [5.412, 7.014, 17.364], [2.474, 6.445, 15.28], [0.409, 5.686, 15.034], [5.073, 1.741, 18.273], [9.888, 0.118, 16.647], [5.23, 5.013, 21.708], [5.459, 10.055, 19.644], [1.421, 5.19, 20.174], [7.93, 4.873, 21.815]]}, "structure_after_r2SCAN": {"cell_angstrom": [10.5, 10.5, 31.0], "elements": "O Si O Si O O O O O O Si O Si O O O O Si O Si O O O Si O O Si O O O O Si Si Si O O Si O Si O O O O O O O Si Si Si O Si O Si Si O Si O O O O Si O Si Si O O O O O O Si O O Hf O O Hf Hf Hf Hf O Hf O O Hf O Hf Hf Hf Hf O Hf O O O Hf O O Hf Hf O O O O O O O O O O O Hf Hf O O O O O Hf O Hf Hf O Hf Hf O O O Hf O O O O O O O Hf O O O O O O O O W O W W O O O O O O W O O Pb O O O O W Pb O O O O O W O", "tags": "0111001110100100101001000110011000001110001100011101000001111011111110112112122221121222211112211221122221221212112122212112111222211211111212111111111111111111111111111111", "positions_angstrom": [[3.092, 1.121, 7.858], [0.254, 8.576, 11.864], [5.409, 5.866, 9.964], [5.783, 9.132, 11.118], [2.183, 6.984, 6.067], [3.866, 6.94, 8.108], [1.638, 2.203, 9.833], [10.405, 7.73, 10.535], [2.869, 0.925, 11.772], [9.058, 6.115, 8.776], [2.766, 9.933, 11.08], [5.565, 9.463, 7.7], [1.804, 0.98, 8.824], [0.457, 5.152, 10.322], [3.583, 2.873, 6.044], [0.832, 9.074, 6.706], [9.358, 1.468, 10.204], [8.568, 6.41, 7.266], [1.959, 10.119, 9.686], [7.041, 9.083, 8.262], [3.903, 4.361, 8.341], [10.246, 7.729, 13.145], [1.005, 6.893, 8.379], [4.42, 4.039, 6.827], [9.868, 6.897, 6.377], [5.753, 7.698, 11.884], [6.832, 1.357, 12.067], [9.535, 0.22, 5.698], [8.294, 2.97, 8.327], [0.465, 1.868, 12.242], [4.239, 9.403, 10.734], [8.001, 0.454, 6.23], [0.483, 0.132, 6.432], [3.167, 1.306, 6.253], [6.786, 10.088, 5.492], [8.024, 4.979, 6.643], [1.773, 5.098, 11.28], [7.898, 6.439, 11.005], [8.166, 5.063, 11.863], [7.524, 7.674, 7.508], [7.779, 2.079, 6.052], [0.487, 0.898, 7.879], [6.82, 8.986, 9.857], [9.285, 5.226, 13.013], [7.997, 10.326, 7.76], [5.934, 3.531, 7.034], [3.774, 6.914, 6.463], [8.226, 2.592, 9.908], [1.848, 2.156, 11.444], [1.866, 8.898, 11.957], [7.532, 3.424, 6.976], [3.456, 3.344, 14.028], [3.947, 5.738, 9.214], [5.308, 9.598, 6.103], [4.627, 8.132, 5.752], [0.841, 7.464, 6.855], [4.285, 0.281, 5.686], [6.829, 1.968, 10.532], [6.284, 10.343, 12.044], [9.946, 9.956, 11.801], [9.676, 1.028, 11.739], [4.343, 5.45, 5.999], [10.444, 6.478, 9.526], [6.274, 6.305, 11.261], [8.538, 3.858, 10.874], [1.4, 5.852, 12.656], [2.332, 3.657, 11.712], [2.911, 5.87, 10.432], [5.958, 2.248, 13.094], [1.712, 0.873, 5.621], [0.023, 6.17, 13.509], [6.552, 5.042, 12.321], [3.672, 4.623, 23.195], [4.668, 5.191, 17.21], [10.302, 2.937, 21.514], [8.872, 9.87, 25.15], [9.153, 8.086, 21.104], [10.169, 4.619, 24.778], [2.258, 9.871, 23.677], [4.921, 4.619, 24.78], [6.393, 11.619, 23.388], [1.32, 9.871, 19.898], [0.343, 11.751, 19.709], [8.922, 8.118, 23.192], [6.628, 9.872, 19.862], [8.872, 2.872, 25.15], [10.169, 8.118, 24.778], [10.17, 11.618, 24.779], [7.506, 2.869, 23.674], [8.905, 4.513, 21.017], [2.568, 9.841, 21.561], [3.896, 4.754, 21.038], [2.56, 6.57, 21.543], [8.921, 11.618, 23.193], [3.623, 9.872, 25.153], [3.736, 1.412, 17.665], [7.745, 2.835, 21.459], [3.623, 6.376, 25.154], [2.257, 6.372, 23.678], [4.006, 8.196, 21.121], [1.16, 6.11, 18.204], [0.814, 6.369, 25.2], [3.623, 2.872, 25.152], [8.873, 6.371, 25.151], [1.144, 8.121, 23.389], [10.291, 9.884, 21.302], [8.923, 4.619, 23.192], [6.066, 9.868, 25.198], [4.702, 1.663, 15.758], [6.394, 4.619, 23.389], [3.904, 7.275, 17.069], [4.92, 11.618, 24.779], [9.222, 11.638, 21.144], [10.177, 3.971, 19.302], [6.065, 2.869, 25.201], [7.374, 4.611, 19.528], [1.144, 4.619, 23.391], [1.144, 11.621, 23.39], [7.507, 6.369, 23.674], [10.326, 6.168, 20.983], [2.256, 2.87, 23.678], [6.44, 6.487, 19.726], [7.825, 9.852, 21.559], [7.506, 9.87, 23.675], [4.022, 11.632, 21.042], [4.572, 5.399, 19.242], [2.151, 2.851, 18.508], [3.672, 11.62, 23.194], [4.92, 8.118, 24.778], [6.393, 8.119, 23.388], [3.673, 8.122, 23.194], [5.148, 9.941, 21.368], [2.017, 1.266, 16.509], [0.815, 9.87, 25.202], [0.931, 9.506, 15.129], [4.974, 3.029, 20.846], [6.538, 2.694, 19.267], [7.34, 2.116, 17.416], [7.926, 11.542, 19.609], [0.815, 2.868, 25.202], [7.789, 8.093, 19.676], [6.065, 6.368, 25.2], [5.27, 8.292, 19.449], [2.431, 2.67, 21.407], [6.864, 9.75, 17.7], [8.087, 11.063, 16.774], [9.432, 9.794, 17.255], [1.084, 3.015, 19.953], [0.618, 10.522, 16.504], [0.138, 8.118, 19.68], [1.96, 4.768, 20.226], [2.934, 5.054, 16.317], [4.273, 9.95, 17.294], [1.378, 9.62, 17.863], [2.576, 8.048, 19.626], [5.01, 2.918, 14.561], [5.603, 4.353, 15.484], [7.465, 10.827, 15.213], [0.904, 4.184, 16.541], [6.247, 6.697, 17.625], [2.918, 11.148, 19.447], [8.363, 1.393, 12.608], [5.696, 8.498, 15.425], [5.348, 8.476, 17.09], [2.391, 7.238, 15.324], [0.395, 5.974, 15.051], [4.9, 3.172, 17.961], [9.786, 1.415, 16.24], [5.137, 6.434, 21.38], [5.358, 11.497, 19.339], [1.334, 6.631, 19.856], [7.838, 6.311, 21.504]]}, "run_times": ["melt and quench of 2 cells with the learned potential PET-MAD, 64 runs (172 atoms): 2,232 to 5,396 s each on 4 vCPUs (AMD EPYC, Intel Xeon).", "r²SCAN relaxation, 128 runs (172 atoms): 120 to 1,000 s each on 16 vCPUs (AMD EPYC, Intel Xeon).", "HSE06 single point, 4 runs (172 atoms): 479 to 562 s each on 16 vCPUs (AMD EPYC)."]}